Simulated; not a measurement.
{"material": "amorphous Si₀.₉Be₀.₁O₁.₉ on GaN", "family": "amorphous insulators on GaN and silicon carbide", "design": {"channel": "GaN", "host": "Si", "guest": "Be", "share": 0.1, "nitrogen": 0}, "what": "one cell of amorphous Si₀.₉Be₀.₁O₁.₉", "formula": "Be4O76Si36", "method": "Quenched from the melt with the learned potential PET-MAD, which also gave the vibrations, and relaxed with its cell in r²SCAN (our DFT code). The gap with vibrations is from one snapshot, so its difference from the gap at rest is noisy. A gap is at Γ. It passes over one filled level for every 20 anions, and up to as many empty ones that are spread over fewer than ten atoms. The optical permittivity is from r²SCAN in VASP.", "check_against_measurements": {"summary": "Barriers for holes were compared with 18 photoemission values from three groups, mostly of simple oxides on GaN. A change of insulator within one group's values was 0.63 eV off, against 1.03 eV for predicting no change, but among the metal oxides alone it was hardly better than predicting no change. Barriers for electrons failed the same check (1.6 eV off, no better than no change), and oxynitrides, the interface's own dipole and the other properties are unchecked.", "properties": {"barrier for holes": {"bar": "missed, with an error in a change of 0.63 eV, where 0.5 was allowed and predicting no change gives 1.03", "least_change_taken_as_resolved": "0.65 eV"}}, "failed": {"barrier for electrons": "an error in a change of 1.63 eV, against a bar of 0.50 and 1.60 for predicting no change"}}, "caveats": ["The hybrid's gaps of these glasses can miss those of real films by about 2 eV either way. Silica's is 9.9 eV against a measured 8.9 (Afanas'ev and Stesmans, 2000), and MgO's barriers on GaN are 2.3 eV for holes and 0.1 for electrons, against a measured 1.2 and 2.8 (Supardan and colleagues, 2019)."], "caution": "Some of these results are doubtful; see the notes after them.", "quench_ps": 13.8, "partly_crystallised": false, "density_g_cm3": 2.256, "optical_permittivity_zz": 2.147, "gap_ev": {"r2scan": 5.837, "hse06": 6.958, "dielectric_dependent_pbe0": 9.937, "dielectric_dependent_pbe0_with_vibrations": 9.639}, "cations": {"Be": {"anions_around": 2.75, "median_bond_angstrom": 1.5}, "Si": {"anions_around": 4.0, "median_bond_angstrom": 1.619}}, "largest_force_left_ev_angstrom": 0.036, "structure_from_learned_potential": {"lattice_angstrom": [[11.857, 0.0, 0.0], [0.0, 11.857, 0.0], [0.0, 0.0, 11.857]], "sites_fractional": [["O", 0.4328, 0.3388, 0.1322], ["O", 0.9978, 0.1976, 0.9756], ["O", 0.6849, 0.5799, 0.5587], ["O", 0.0313, 0.4855, 0.2859], ["Si", 0.2106, 0.6342, 0.5885], ["O", 0.4751, 0.5195, 0.6009], ["O", 0.119, 0.053, 0.8699], ["Si", 0.8477, 0.2287, 0.3517], ["Si", 0.0781, 0.1829, 0.8691], ["Si", 0.3785, 0.4821, 0.5116], ["O", 0.2244, 0.8591, 0.9063], ["Si", 0.8262, 0.9468, 0.8427], ["Si", 0.0171, 0.8386, 0.2073], ["O", 0.4983, 0.9482, 0.7079], ["Si", 0.7546, 0.3115, 0.5803], ["O", 0.8351, 0.5669, 0.2082], ["Si", 0.8254, 0.5488, 0.5516], ["Si", 0.6265, 0.4525, 0.8744], ["Si", 0.2558, 0.3791, 0.8711], ["Si", 0.8555, 0.6716, 0.1222], ["O", 0.9704, 0.5516, 0.8301], ["O", 0.7782, 0.2351, 0.6914], ["O", 0.8409, 0.0824, 0.8371], ["O", 0.8056, 0.2382, 0.4793], ["Si", 0.0822, 0.8104, 0.4613], ["Si", 0.103, 0.5806, 0.8163], ["O", 0.6072, 0.2046, 0.1179], ["O", 0.382, 0.5845, 0.4148], ["O", 0.8441, 0.6206, 0.997], ["O", 0.337, 0.034, 0.8373], ["O", 0.3585, 0.6766, 0.8667], ["Be", 0.5137, 0.2857, 0.4811], ["O", 0.8527, 0.3573, 0.3008], ["O", 0.2233, 0.4129, 0.1901], ["O", 0.1439, 0.6556, 0.9232], ["O", 0.1367, 0.8852, 0.1662], ["Si", 0.4926, 0.6737, 0.8991], ["Si", 0.2558, 0.7313, 0.9414], ["O", 0.2503, 0.5051, 0.5653], ["O", 0.3175, 0.0359, 0.6107], ["O", 0.754, 0.1576, 0.2827], ["O", 0.9032, 0.0597, 0.6257], ["O", 0.0211, 0.8138, 0.3416], ["O", 0.7704, 0.7808, 0.1341], ["O", 0.1774, 0.9057, 0.4743], ["Si", 0.2191, 0.9941, 0.1751], ["O", 0.8304, 0.4239, 0.6033], ["O", 0.8443, 0.9013, 0.968], ["O", 0.0279, 0.3101, 0.1547], ["O", 0.5393, 0.7991, 0.8724], ["O", 0.1352, 0.2936, 0.3464], ["O", 0.4649, 0.7709, 0.2128], ["Si", 0.5317, 0.2943, 0.049], ["Si", 0.8951, 0.4882, 0.303], ["O", 0.2468, 0.0351, 0.0471], ["O", 0.8602, 0.5443, 0.4207], ["Si", 0.4018, 0.7088, 0.4688], ["O", 0.1084, 0.9883, 0.6577], ["O", 0.4087, 0.3595, 0.4667], ["O", 0.3003, 0.4358, 0.9875], ["O", 0.9657, 0.1586, 0.3507], ["Be", 0.5908, 0.4804, 0.5804], ["Si", 0.8108, 0.9092, 0.1006], ["O", 0.5592, 0.5679, 0.8449], ["Be", 0.8684, 0.7603, 0.5621], ["O", 0.3624, 0.3523, 0.7913], ["O", 0.6131, 0.7557, 0.6788], ["O", 0.9161, 0.4079, 0.9932], ["O", 0.1256, 0.6865, 0.4914], ["O", 0.6036, 0.4029, 0.001], ["O", 0.6266, 0.355, 0.5516], ["O", 0.5395, 0.1703, 0.4437], ["O", 0.1526, 0.1195, 0.4772], ["O", 0.3366, 0.9586, 0.2301], ["Si", 0.728, 0.1503, 0.1489], ["Si", 0.473, 0.2743, 0.8073], ["Si", 0.1952, 0.0157, 0.5545], ["Si", 0.4264, 0.8766, 0.2923], ["O", 0.3844, 0.5534, 0.1692], ["O", 0.5099, 0.6602, 0.0327], ["Si", 0.1057, 0.3781, 0.2438], ["Si", 0.647, 0.7195, 0.5532], ["O", 0.4666, 0.1682, 0.7217], ["Si", 0.3364, 0.4357, 0.1205], ["O", 0.9217, 0.9329, 0.1781], ["Si", 0.8734, 0.5135, 0.9178], ["O", 0.9235, 0.8895, 0.7615], ["O", 0.3236, 0.7141, 0.5838], ["O", 0.7591, 0.4758, 0.8528], ["Si", 0.8798, 0.1526, 0.7261], ["Si", 0.4035, 0.0459, 0.7186], ["O", 0.7279, 0.0168, 0.1145], ["Si", 0.4141, 0.6794, 0.1271], ["O", 0.4794, 0.2318, 0.9382], ["O", 0.8922, 0.6464, 0.6125], ["O", 0.1875, 0.2617, 0.8853], ["O", 0.1568, 0.0889, 0.2529], ["O", 0.5366, 0.7306, 0.478], ["O", 0.2991, 0.7306, 0.0709], ["O", 0.0007, 0.2109, 0.7578], ["Si", 0.5871, 0.8596, 0.7612], ["O", 0.5829, 0.3551, 0.7871], ["O", 0.8225, 0.2284, 0.0895], ["O", 0.1374, 0.6482, 0.7029], ["Si", 0.979, 0.9491, 0.6519], ["Si", 0.939, 0.2887, 0.0548], ["Be", 0.5398, 0.0659, 0.3869], ["O", 0.1702, 0.4633, 0.8108], ["O", 0.5269, 0.9554, 0.334], ["O", 0.7554, 0.787, 0.5118], ["Si", 0.2333, 0.9944, 0.9168], ["O", 0.7033, 0.9218, 0.7925], ["O", 0.3589, 0.8122, 0.3924], ["O", 0.9754, 0.8487, 0.5519], ["O", 0.9819, 0.7225, 0.1442], ["Si", 0.1033, 0.162, 0.3564]]}, "structure_after_r2scan": {"lattice_angstrom": [[11.694, 0.053, -0.221], [0.053, 11.662, -0.042], [-0.221, -0.042, 12.22]], "sites_fractional": [["O", 0.4277, 0.3375, 0.1265], ["O", 0.9982, 0.1886, 0.9822], ["O", 0.6837, 0.5809, 0.5516], ["O", 0.0301, 0.4882, 0.2858], ["Si", 0.2032, 0.6359, 0.5886], ["O", 0.4742, 0.5193, 0.6033], ["O", 0.1181, 0.0546, 0.8669], ["Si", 0.8515, 0.2277, 0.3505], ["Si", 0.0742, 0.1854, 0.876], ["Si", 0.3727, 0.4787, 0.5183], ["O", 0.2201, 0.859, 0.9061], ["Si", 0.8353, 0.9459, 0.8384], ["Si", 0.0201, 0.8394, 0.2115], ["O", 0.4993, 0.9404, 0.7202], ["Si", 0.7561, 0.31, 0.5675], ["O", 0.8313, 0.5647, 0.1995], ["Si", 0.826, 0.5517, 0.5371], ["Si", 0.6273, 0.4464, 0.8806], ["Si", 0.2529, 0.3822, 0.8733], ["Si", 0.859, 0.6698, 0.118], ["O", 0.9655, 0.5542, 0.8229], ["O", 0.7773, 0.2435, 0.6822], ["O", 0.8339, 0.0847, 0.8299], ["O", 0.7992, 0.2297, 0.4703], ["Si", 0.0756, 0.8139, 0.4625], ["Si", 0.0996, 0.583, 0.8094], ["O", 0.6054, 0.2045, 0.1224], ["O", 0.3733, 0.5784, 0.4206], ["O", 0.8554, 0.6192, 0.9952], ["O", 0.3373, 0.0314, 0.8432], ["O", 0.3602, 0.6792, 0.8702], ["Be", 0.51, 0.2812, 0.4898], ["O", 0.8503, 0.3596, 0.3059], ["O", 0.2163, 0.4181, 0.1779], ["O", 0.1425, 0.6545, 0.9172], ["O", 0.143, 0.881, 0.1759], ["Si", 0.4955, 0.672, 0.9069], ["Si", 0.2553, 0.7307, 0.9407], ["O", 0.2448, 0.5046, 0.5694], ["O", 0.3211, 0.0305, 0.6183], ["O", 0.7678, 0.1525, 0.271], ["O", 0.8992, 0.0658, 0.6276], ["O", 0.0159, 0.8231, 0.3433], ["O", 0.7739, 0.7829, 0.1183], ["O", 0.1765, 0.9045, 0.4808], ["Si", 0.2218, 0.9948, 0.175], ["O", 0.8377, 0.4222, 0.5791], ["O", 0.8593, 0.9052, 0.9621], ["O", 0.0215, 0.3075, 0.16], ["O", 0.5517, 0.7936, 0.879], ["O", 0.1482, 0.2986, 0.3402], ["O", 0.4681, 0.7698, 0.215], ["Si", 0.5294, 0.2931, 0.0499], ["Si", 0.8919, 0.492, 0.2996], ["O", 0.2418, 0.0325, 0.0485], ["O", 0.8541, 0.5578, 0.4088], ["Si", 0.3914, 0.7078, 0.4674], ["O", 0.1093, 0.0014, 0.6519], ["O", 0.4001, 0.3522, 0.4776], ["O", 0.2984, 0.4464, 0.985], ["O", 0.9756, 0.164, 0.3578], ["Be", 0.5903, 0.4822, 0.5765], ["Si", 0.8183, 0.9116, 0.0879], ["O", 0.5577, 0.5632, 0.8533], ["Be", 0.8646, 0.7663, 0.5646], ["O", 0.3584, 0.3488, 0.7981], ["O", 0.6056, 0.7423, 0.6837], ["O", 0.934, 0.4061, 0.9854], ["O", 0.1137, 0.6854, 0.4921], ["O", 0.6038, 0.4002, 0.0039], ["O", 0.6249, 0.3561, 0.5473], ["O", 0.5399, 0.1637, 0.4566], ["O", 0.1699, 0.1228, 0.4717], ["O", 0.3449, 0.9632, 0.228], ["Si", 0.732, 0.1522, 0.1422], ["Si", 0.4713, 0.2694, 0.8147], ["Si", 0.199, 0.0187, 0.5548], ["Si", 0.426, 0.8729, 0.2953], ["O", 0.3857, 0.554, 0.1694], ["O", 0.5121, 0.6601, 0.0373], ["Si", 0.1059, 0.3811, 0.241], ["Si", 0.6397, 0.7211, 0.5591], ["O", 0.4665, 0.1627, 0.7308], ["Si", 0.3321, 0.4389, 0.1157], ["O", 0.9266, 0.9356, 0.1717], ["Si", 0.88, 0.512, 0.9152], ["O", 0.9355, 0.8949, 0.7591], ["O", 0.3156, 0.7183, 0.5783], ["O", 0.7605, 0.4688, 0.8595], ["Si", 0.8755, 0.1578, 0.7265], ["Si", 0.4033, 0.0395, 0.7287], ["O", 0.732, 0.0199, 0.0984], ["Si", 0.4164, 0.6802, 0.1272], ["O", 0.478, 0.2268, 0.9416], ["O", 0.8951, 0.6474, 0.602], ["O", 0.1834, 0.2665, 0.8975], ["O", 0.1604, 0.0912, 0.2514], ["O", 0.5267, 0.734, 0.4838], ["O", 0.2999, 0.7316, 0.0675], ["O", 0.9944, 0.219, 0.7682], ["Si", 0.5915, 0.8482, 0.7668], ["O", 0.5826, 0.3477, 0.7952], ["O", 0.8169, 0.2381, 0.0812], ["O", 0.1346, 0.6523, 0.701], ["Si", 0.9808, 0.9558, 0.6503], ["Si", 0.9404, 0.2874, 0.0531], ["Be", 0.5402, 0.0571, 0.4026], ["O", 0.1673, 0.463, 0.8045], ["O", 0.5281, 0.945, 0.3498], ["O", 0.7452, 0.7977, 0.5272], ["Si", 0.2326, 0.995, 0.9193], ["O", 0.714, 0.9056, 0.789], ["O", 0.3484, 0.8053, 0.3818], ["O", 0.9713, 0.8555, 0.5509], ["O", 0.9856, 0.7187, 0.1531], ["Si", 0.1148, 0.1658, 0.3546]]}, "notes_on_the_results": {"known_limit": "Against 12 measured cases on GaN and SiC, ten of this method's conduction edges were within about 0.8 eV, as often high as low. MgO's was about 3 eV too low, and that of an oxide of Al and Ti 1.5 eV too high. So a change in the barrier for electrons between insulators was no better than predicting none. "}, "run_times": ["r²SCAN and HSE06 on the channel's crystal in our DFT code (4 atoms): 11 s on 16 vCPUs (Intel Xeon).", "melt, quench and vibrations of the glass with PET-MAD, 6 runs (116 atoms): 2,391 to 2,605 s each on 4 vCPUs (AMD EPYC).", "r²SCAN relaxation of the glass in our DFT code, 6 runs (116 atoms): 122 to 390 s each on 16 vCPUs (AMD EPYC, Intel Xeon).", "levels of the glass in our DFT code, once with HSE06 and twice with dielectric-dependent PBE0, 6 runs (116 atoms): 245 to 318 s each on 16 vCPUs (AMD EPYC, Intel Xeon).", "melt and quench of the insulator on the channel with PET-MAD, 10 runs (299 atoms): 760 to 2,266 s each on 16 vCPUs (AMD EPYC, Intel Xeon).", "r²SCAN relaxation of the stack in our DFT code, 10 runs (389 atoms): 322 to 597 s each on 16 vCPUs (AMD EPYC, Intel Xeon)."]}